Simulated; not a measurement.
{"formula": "AuZn3", "space_group": "P6_3/mmc", "property": "electric field gradients and quadrupole couplings", "method": {"name": "r²SCAN", "program": "dft", "known_error": "In our tests on 74 crystals, 83 quadrupole couplings of various elements lay typically 10% from the measured ones, and within 25% four times in five, though small ones can be far off."}, "notes": ["Spin–orbit coupling is left out, which can move the gradients at and beside Au. In our tests it moved some heavy elements' by next to nothing, and Bi's in Bi₂Se₃ by over half."], "caution": "Some of these results are doubtful; see the notes after them.", "structure": {"cell": {"a": 5.552, "c": 4.431}, "sites": [["Au", "2c", "1/3", "2/3", 0.25], ["Zn", "6h", 0.8348, 0.6696, 0.25]], "relaxed_in": "r²SCAN", "starting_structure": "a calculated one from the Materials Project"}, "values": {"sites": null}, "ground_state": {"method": "r²SCAN", "program": "dft", "energy_above_hull_meV_per_atom": 17, "magnetic_order": "none"}, "notes_on_the_results": {"notes": ["The gradients are for atoms at rest. Vzz is the tensor's principal value of largest size, in 10²¹ V/m², and η its asymmetry. C_Q is the size of eQVzz/h, for ¹⁹⁷Au, which has spin 3/2 and Q = +547 mb (Stone, IAEA, INDC(NDS)-0833, 2021). None is given as a value, since a gradient at Au didn't settle.", "The gradient at Au didn't settle, since its Vzz of about −1.96 changes by 0.70 on a coarser mesh of k-points.", "Vzz at other sites: Zn +0.49.", "At another element's site that isn't called unsure, a coarser mesh of k-points may change the gradient by up to a quarter, or by 0.04 × 10²¹ V/m² where it is small.", "The remaining notes are on the crystal's structure and ground state.", "The crystal lies 17 meV per atom above another structure of this formula, a measured one (COD 1510324) in space group Pm-3n."]}, "run_times": {"this_property": ["r²SCAN single point with electric field gradients (8 atoms, 4,275 k-points, 800 eV cutoff): 48 s on 16 vCPUs (Intel Xeon).", "r²SCAN single point with electric field gradients (8 atoms, 2,016 k-points, 800 eV cutoff): 1.7 min on 4 vCPUs (Intel Xeon).", "Together these used 20 vCPU-minutes."]}}